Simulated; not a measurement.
{"formula": "LaBiSe3", "space_group": "P2_1/m", "property": "large polarons", "method": {"name": "r²SCAN+rVV10, by Fröhlich's model and Feynman's solution of it, from the band masses, the Born charges and the vibrations at Γ, with the response to a field in r²SCAN", "program": "dft", "known_error": "In our tests on six simple semiconductors and halides, the electrons' coupling lay within 20% of the value that follows from measurements in five (listed by Devreese, arXiv:cond-mat/0004497) and was half of it in CuCl (whose measured phonon we took from memory), and holes, edges of d or f bands and compounds of Pb, Bi or Po weren't tested."}, "notes": ["Spin–orbit coupling is left out. Where an edge is made of the levels of Bi or Se, other than s levels, it can change that carrier's mass severalfold, and the other values change with the mass.", "Masses are in electron masses, at the polar phonons' energy from each band edge, and α is the Fröhlich coupling. The model leaves out short-range forces, which can trap a carrier whatever its α.", "Here k is in the reciprocal vectors of the cell that is given.", "The remaining notes are on the crystal's structure and ground state.", "Without spin–orbit coupling, the gap in r²SCAN+rVV10 of a compound of Pb, Bi or Po can be far wider than the real one, as it is in PbTe and Bi₂Te₃.", "With spin–orbit coupling a gap in r²SCAN+rVV10 is usually too narrow, so it needn't be nearer the real one than the gap without."], "caution": "Some of these results are doubtful; see the notes after them.", "values": {"electron_frohlich_coupling": null, "electron_polaron_binding_meV": null, "electron_polaron_mass_m_e": null, "hole_frohlich_coupling": null, "hole_polaron_binding_meV": null, "hole_polaron_mass_m_e": null, "mean_longitudinal_polar_phonon_meV": 21}, "structure": {"cell": {"a": 8.231, "b": 4.204, "c": 8.463, "beta": 93.28}, "sites": [["La", "2e", 0.1234, 0.25, 0.2831], ["Bi", "2e", 0.6529, 0.25, 0.1642], ["Se", "2e", 0.1173, 0.25, 0.899], ["Se", "2e", 0.611, 0.25, 0.821], ["Se", "2e", 0.8148, 0.25, 0.4718]], "relaxed_in": "r²SCAN+rVV10", "starting_structure": "a calculated one from the Alexandria database"}, "ground_state": {"method": "r²SCAN+rVV10", "program": "dft", "energy_above_hull_meV_per_atom": 43, "magnetic_order": "none"}, "notes_on_the_results": {"notes": ["ε∞ is 11.02 and ε₀ is 38.4, and 1/ε∞ − 1/ε₀, as a mean over directions, is 0.0636. The longitudinal polar modes that screen most lie between 14 and 27 meV.", "Electrons, at the zone-boundary point k = (0.5, 0, 0): the conductivity mass is 0.28, and α uses ⟨√m⟩² = 0.32. Summed over the polar modes, α is 0.91, and with a mean phonon of 21 meV the length √(ħ/2mω) is 23.5 Å. The polaron is bound by 19.8 meV, and its mass is 0.34. With the band's anisotropy, the coupling is taken to add to the polaron's mass as α = 1.08 would in a round band. By direction and band, the masses run from about 0.15 to 0.65 or more, so one mass stands for them only roughly. None of these numbers for the electrons counts as a value, since in r²SCAN+rVV10 another valley at a point near k = (0.05, 0, −0.34), or a flat stretch of the band, lies within 0.05 eV of their edge, and the model leaves that out.", "Holes, at Γ: the conductivity mass is 0.21, and α uses ⟨√m⟩² = 1.3. Summed over the polar modes, α is 1.88, and with a mean phonon of 21 meV the length √(ħ/2mω) is 11.7 Å. The polaron is bound by 40.9 meV, and its mass is 0.25. With the band's anisotropy, the coupling is taken to add to the polaron's mass as α = 0.79 would in a round band. By direction and band, the masses run from about 0.42 to 34 or more, so one mass stands for them only roughly. None of these numbers for the holes counts as a value, since in some directions their band turns back short of the energy at which its mass is fitted, which can make the conductivity mass several times too light, and since in r²SCAN+rVV10 another valley at a point near k = (0.5, 0, −0.08), or a flat stretch of the band, lies within 0.05 eV of their edge, and the model leaves that out.", "With so narrow a calculated gap, ε∞ and a light band's mass can be far off, and the polarons' values with them.", "Spin–orbit coupling more than halves the gap in r²SCAN+rVV10, so these values, which leave it out, may be far off.", "The remaining notes are on the crystal's structure and ground state.", "Another structure of this formula, one from Alexandria in space group Pnma, lies 22 meV per atom below the crystal."]}, "run_times": {"this_property": ["r²SCAN+rVV10 finite-difference Γ-point phonons with their ground state (10 atoms, 80 k-points): 2.5 min on 16 vCPUs (Intel Xeon).", "r²SCAN DFPT permittivity and Born charges with their ground state (10 atoms, 80 k-points, 396-point k-mesh for the density and further k-points of its own for the field's response): 4.2 min on 16 vCPUs (Intel Xeon).", "r²SCAN+rVV10 single point with band energies, 2 runs (10 atoms, 36 k-points, bands at 105 k-points): 11 to 18 s each on 16 vCPUs (Intel Xeon).", "r²SCAN+rVV10 single point with band energies, 2 runs (10 atoms, 36 k-points, bands at 10 k-points): 11 to 13 s each on 4 vCPUs (Intel Xeon).", "Together these used 1.9 vCPU-hours."]}}